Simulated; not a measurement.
{"formula": "Li4Bi2O5", "space_group": "P-1", "property": "refractive index and optical absorption", "method": {"name": "r²SCAN by independent particles, moved to HSE06's gap, without excitons, local fields, phonons or spin–orbit coupling", "program": "dft", "known_error": "In our tests on 54 crystals with direct gaps over 1.2 eV, it missed the refractive index measured below the gap by 3% on average, while Abbe numbers were about a quarter too high, and absorption near the edge was often only half the measured."}, "notes": ["If p, d or f levels of Bi form a band edge, spin–orbit coupling mixes them, which can brighten a weak or forbidden transition, though not one that parity forbids, and can shrink the spread between polarisations.", "The onsets share the error of HSE06's gap. In our tests on 150 semiconductors to which it gave 1 to 4 eV, HSE06 missed the measured gap by 0.3 eV on average, and was up to about 1 eV too narrow in ionic ones.", "Coordinates of k are in the reciprocal axes of the conventional cell."], "caution": "Some of these results are doubtful; see the notes after them.", "values": {"refractive_index_at_long_wavelengths": 2.1, "electronic_permittivity": 4.43, "refractive_index_at_589_nm": 2.2, "refractive_index_at_589_nm_by_polarisation": {"at 16° from a": 2.14, "at 29° from c": 2.18, "at 9° from b": 2.27}, "birefringence_at_long_wavelengths": 0.111, "birefringence_at_589_nm": 0.132, "abbe_number": 16, "onset_of_direct_absorption_at_1_per_μm_eV": 3.62, "onset_above_band_gap_eV": 0.07, "onset_of_direct_absorption_at_10_per_μm_eV": 3.97, "direct_absorption_at_589_nm_per_μm": 0, "efficiency_of_an_ideal_solar_cell_0.5_μm_thick_by_direct_absorption_percent": 0.8}, "structure": {"cell": {"a": 5.513, "b": 7.564, "c": 7.704, "alpha": 89.79, "beta": 70.53, "gamma": 70.8}, "sites": [["Li", "2i", 0.1257, 0.171, 0.1703], ["Li", "2i", 0.134, 0.8192, 0.4676], ["Li", "2i", 0.1608, 0.4967, 0.8498], ["Li", "2i", 0.2718, 0.752, 0.0863], ["Bi", "2i", 0.3255, 0.0845, 0.7496], ["Bi", "2i", 0.3472, 0.3853, 0.3804], ["O", "2i", 0.0267, 0.0104, 0.6888], ["O", "2i", 0.033, 0.6069, 0.6361], ["O", "2i", 0.0369, 0.2855, 0.9633], ["O", "2i", 0.4298, 0.6065, 0.2525], ["O", "2i", 0.4797, 0.8451, 0.8764]], "relaxed_in": "r²SCAN", "starting_structure": "a calculated one from the Alexandria database"}, "ground_state": {"method": "r²SCAN", "program": "dft", "energy_above_hull_meV_per_atom": 29, "magnetic_order": "none"}, "notes_on_the_results": {"notes": ["Every transition is moved up by 0.59 eV, which makes the least direct gap 3.59 eV, as in HSE06. The band gap in HSE06 is 3.55 eV, and without phonons nothing is absorbed between the two.", "The transition across r²SCAN's least direct gap, at a point near k = (0.4, 0.14, 0.24), is weak: its Kane energy 2|p|²/m is 0.37 eV, as a mean over polarisations. The first transition at that point whose mean Kane energy is 1 eV or more lies 0.71 eV higher.", "Some polarisation reaches 1 per μm at 3.59 eV, and at 4.03 eV all of them do, a spread of 0.44 eV. The first polarisation lies at 3° from c and the last nearly perpendicular to the bc plane, 83° apart.", "Up to 11 eV, the mean ε₂, smoothed by 0.1 eV, has a peak of 6.2 at 6.9 eV.", "Spin–orbit coupling, which is left out, narrows the least direct gap by 0.10 eV, and may move the onsets by as much.", "The remaining notes are on the crystal's structure and ground state.", "Without spin–orbit coupling, a wide gap in r²SCAN of an oxide of Bi is typically within about 10% of the measured edge of absorption."]}, "run_times": {"this_property": ["HSE06 single point with band energies (22 atoms, 36 k-points, bands at 9 k-points): 58 s on 16 vCPUs (Intel Xeon).", "r²SCAN single point with independent-particle optics (22 atoms, 60 k-points, 135 bands, k·p interpolation between the k-points): 14 s on 16 vCPUs (AMD EPYC).", "r²SCAN single point with independent-particle optics (22 atoms, 60 k-points, 1 k-point for the optics, 34 empty bands): 14 s on 16 vCPUs (Intel Xeon).", "Together these used 23 vCPU-minutes."]}}